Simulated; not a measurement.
{"formula": "SrNi3Au2", "space_group": "P6/mmm", "property": "band gap", "method": {"name": "HSE06, without phonons or spin–orbit coupling", "program": "dft", "known_error": "In our tests HSE06 closed several narrow gaps, of up to 0.3 eV, and an optical one of 0.75 eV. A zero can also be false where the real crystal has a lower symmetry."}, "notes": ["The remaining notes are on the crystal's structure and ground state.", "r²SCAN can give a metal moments that are too large, or that the real one lacks, and can choose the wrong order."], "structure": {"cell": {"a": 5.309, "c": 4.193}, "sites": [["Sr", "1a", 0, 0, 0], ["Ni", "3g", 0.5, 0, 0.5], ["Au", "2c", "1/3", "2/3", 0]], "relaxed_in": "r²SCAN", "starting_structure": "a guess, made by putting other elements into a known structure and scaling its cell"}, "values": {"band_gap_eV": 0.0}, "ground_state": {"method": "r²SCAN", "program": "dft", "energy_above_hull_meV_per_atom": 209, "band_gap_eV": 0.0, "band_gap_with_spin_orbit_eV": 0.0, "magnetic_order": "ferromagnetic"}, "notes_on_the_results": {"notes": ["Neither spin has a gap at the Fermi level in HSE06."]}, "run_times": {"this_property": ["HSE06 single point with band energies (6 atoms, 175 k-points, bands at 14 k-points, spin-polarised): 50 s on 16 vCPUs (AMD EPYC).", "HSE06 single point (6 atoms, 175 k-points, spin-polarised): 17 s on 16 vCPUs (AMD EPYC).", "Together these used 18 vCPU-minutes."]}}